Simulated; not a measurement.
{"formula": "LuRh3B", "space_group": "Pm-3m", "property": "phonon-limited electrical resistivity", "method": {"name": "An attempt at harmonic phonons and their coupling to each spin's electrons by linear response in PBEsol, without spin–orbit coupling", "program": "dft", "known_error": "It leaves out magnons and disorder of the spins, and in our tests it gave 0.24 to 0.79 times the measured resistivities of seven magnets that are ordered at 300 K, and Fe's current a polarisation of 21%, against 77% measured in a film (arXiv:2412.20531)."}, "notes": ["It's in PBEsol since we don't run r²SCAN's linear response on magnets."], "caution": "The crystal's structure or ground state is in some doubt; see the notes after the results.", "structure": {"cell": {"a": 4.142}, "sites": [["Lu", "1a", 0, 0, 0], ["Rh", "3c", 0, 0.5, 0.5], ["B", "1b", 0.5, 0.5, 0.5]], "relaxed_in": "r²SCAN", "starting_structure": "a measured one from the Crystallography Open Database"}, "values": {"resistivity_300K_microohm_cm": null}, "ground_state": {"method": "r²SCAN", "program": "dft", "energy_above_hull_meV_per_atom": 0, "magnetic_order": "ferromagnetic", "kind_of_order_is_decided_in_this_method": false}, "notes_on_the_results": {"notes": ["No value is given. PBEsol loses its moments, so the response would be of another state than the ground state's. Either state may be the real one.", "The remaining notes are on the crystal's structure and ground state.", "The magnetic order is undecided, since the lowest states are too close to rank with confidence. DFT often gives a metal weak moments that the real one lacks, so this one's may not be real."]}, "run_times": {"this_property": ["PBEsol single point, 3 runs (5 atoms): from 5 s (128 k-points, spin-polarised) to 11 s (1,372 k-points, spin-polarised) on 4 vCPUs (Intel Xeon), summing to 23 s.", "PBEsol relaxation (5 atoms, 9×9×9 k-mesh, 5 steps): 10 s on 4 vCPUs (Intel Xeon).", "Together these used 2.2 vCPU-minutes."]}}